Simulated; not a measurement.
{"formula": "MgSc2Se4", "space_group": "Fd-3m", "property": "orbital make-up of the electronic states", "method": {"name": "r²SCAN, with Löwdin's projections of the states", "program": "our DFT code", "known_error": "In our tests on 61 crystals, our DFT code and VASP agreed within 0.05 eV on a centre and 1 point on a share nine times in ten, but another choice of orbitals often changes a share by 10 to 60% of itself, and typically moves a centre by 0.1 eV, or by 0.3 for an early metal's d and 0.7 for a metal's p."}, "notes": ["Our DFT code projects the states on free atoms' orbitals, made orthogonal by Löwdin's method, and our own script averages over energy, so counts and shares are approximate.", "A shell's centre is the mean energy of the middle 80% of its filled states, over all its element's atoms, and its marks are the means around their 10% and 90% points. Its count includes its share of the bonds, so a formally empty shell has one too.", "Energies are from the valence-band top, and states are counted down to −17 eV. A shell may have gaps between its marks, so its centre is a mean and needn't be a level. Weight in a distant band can pull a mark far out, and the centre too.", "The shares of the highest filled and the lowest empty state are means over any states that are degenerate with them. Those within 0.3 eV can differ, since a flatter band nearby can outweigh that state.", "The rest of the states lies in shells that aren't named, such as most elements' outer s, or in no orbital, as between the atoms. Most metals' empty p shells aren't projected on, so their neighbours' counts and shares take in part of that weight.", "The d shell of Sc is wide enough to take in part of the neighbours' states, so its weight in the filled states can be too high.", "These states are calculated without spin–orbit coupling, which would split Se 4p.", "The remaining notes are on the crystal's structure and ground state.", "The gap in r²SCAN is typically 20 to 30% too narrow, by our tests."], "caution": "The crystal's structure or ground state is in some doubt; see the notes after the results.", "structure": {"origin_choice": 2, "cell": {"a": 11.176}, "sites": [["Mg", "8a", 0.125, 0.125, 0.125], ["Sc", "16d", 0.5, 0.5, 0.5], ["Se", "32e", 0.2575, 0.2575, 0.2575]], "relaxed_in": "r²SCAN", "starting_structure": "a calculated one from the Materials Project"}, "values": {"filled_shells": {"Sc 3d": {"electrons_per_atom": 1.6, "centre_eV": null, "lower_mark_eV": null, "upper_mark_eV": -1.2}, "Se 4p": {"electrons_per_atom": 5.0, "centre_eV": -2.05, "lower_mark_eV": -3.6, "upper_mark_eV": -0.7}}, "shares_within_0.3_eV_of_the_valence_band_top_percent": {"Se 4p": 95, "Sc 3d": 4, "the rest": 2}, "shares_within_0.3_eV_of_the_conduction_band_bottom_percent": {"Sc 3d": 79, "Se 4p": 4, "the rest": 17}, "shares_of_the_highest_filled_state_percent": {"Se 4p": 99, "the rest": 1}, "shares_of_the_lowest_empty_state_percent": {"Sc 3d": 73, "Se 4p": 1, "the rest": 25}}, "ground_state": {"method": "r²SCAN", "program": "our DFT code", "energy_above_hull_meV_per_atom": 0, "magnetic_order": "none"}, "notes_on_the_results": {"notes": ["Part of Sc 3d lies far down, among the s bands, which pull its lower mark down to −8.2 eV, and can pull its centre too, which comes out at −2.26 eV, so neither is given as a value.", "The remaining notes are on the crystal's structure and ground state.", "Learned potentials relaxed some other structures of this formula and put them higher, and DFT didn't calculate them, so one may still be lower."]}, "run_times": {"this_property": ["Our DFT code, r²SCAN single point with density of states (14 atoms, 4×4×4 k-mesh, 9×9×9 k-mesh for the density of states): 9 s on 16 vCPUs (AMD EPYC)."]}}